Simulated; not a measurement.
{"formula": "Ba2MgZrS5", "space_group": "Cmc2_1", "property": "electronic permittivity and Born charges", "method": {"name": "HSE06 perturbation theory, with the ions held, on the structure from r²SCAN+rVV10", "program": "dft", "known_error": "In our tests of HSE06 on 19 crystals without moments, the electronic permittivity was typically 2% from the measured one, and at worst 35% too low."}, "notes": ["The indices and the reflectance, at normal incidence, hold well below the gap and above the vibrations, and the polarisability is by Clausius and Mossotti's relation. A single permittivity is a mean over directions, and the single index and the reflectance follow from the mean electronic permittivity. The principal indices are listed lowest first, and the birefringence is their spread.", "Tensors have x along a and y in the plane of a and b, and a Born tensor is that of the atom at its site's listed position, with a row for each direction of the field. An element's sites are numbered in the structure's order.", "The structure's stability wasn't tested in HSE06.", "The remaining notes are on the crystal's structure and ground state.", "The gap in r²SCAN+rVV10 is typically 20 to 30% too narrow, by our tests."], "caution": "Some of these results are doubtful; see the notes after them.", "structure": {"cell": {"a": 4.024, "b": 17.643, "c": 12.822}, "sites": [["Ba", "4a", 0, 0.1071, 0], ["Ba", "4a", 0, 0.1303, 0.378], ["Mg", "4a", 0, 0.4456, 0.2342], ["Zr", "4a", 0, 0.212, 0.6677], ["S", "4a", 0, 0.0644, 0.6317], ["S", "4a", 0, 0.283, 0.0366], ["S", "4a", 0, 0.3073, 0.3023], ["S", "4a", 0, 0.3515, 0.684], ["S", "4a", 0, 0.498, 0.9012]], "relaxed_in": "r²SCAN+rVV10", "starting_structure": "a calculated one from the Alexandria database"}, "values": {"electronic_permittivity": 5.37, "refractive_index": 2.32, "principal_refractive_indices": [2.198, 2.348, 2.4], "birefringence": 0.202, "reflectance_below_the_gap": 0.158, "electronic_polarisability_Å3_per_formula_unit": 32.2, "electronic_permittivity_tensor": [[5.76, 0, 0], [0, 5.51, 0], [0, 0, 4.83]], "born_charges_e": [{"site": "Ba1", "mean": 2.82, "tensor": [[2.45, 0, 0], [0, 3.19, 0.6], [0, 0.44, 2.81]]}, {"site": "Ba2", "mean": 2.69, "tensor": [[2.54, 0, 0], [0, 2.61, -0.37], [0, -0.16, 2.91]]}, {"site": "Mg", "mean": 1.86, "tensor": [[1.82, 0, 0], [0, 2.04, 0.5], [0, 0.39, 1.73]]}, {"site": "Zr", "mean": 4.97, "tensor": [[6.97, 0, 0], [0, 4.95, 0.27], [0, 0.17, 2.98]]}, {"site": "S1", "mean": -2.25, "tensor": [[-1.98, 0, 0], [0, -3.19, -0.15], [0, -0.09, -1.59]]}, {"site": "S2", "mean": -2.65, "tensor": [[-4.06, 0, 0], [0, -1.39, 0.07], [0, -0.03, -2.49]]}, {"site": "S3", "mean": -2.54, "tensor": [[-3.58, 0, 0], [0, -1.73, -0.13], [0, -0.12, -2.31]]}, {"site": "S4", "mean": -2.48, "tensor": [[-1.86, 0, 0], [0, -3.52, -0.05], [0, -0.17, -2.07]]}, {"site": "S5", "mean": -2.41, "tensor": [[-2.3, 0, 0], [0, -2.95, -0.03], [0, -0.05, -1.97]]}]}, "ground_state": {"method": "r²SCAN+rVV10", "program": "dft", "energy_above_hull_meV_per_atom": 39, "magnetic_order": "none"}, "notes_on_the_results": {"notes": ["Where the gap without exact exchange is narrow or closed, as it is here, HSE06's electronic permittivity can be far off."]}, "run_times": {"this_property": ["HSE06 single point (18 atoms, 20 k-points): 42 s on 16 vCPUs (Intel Xeon).", "HSE06 DFPT permittivity and Born charges with their ground state (18 atoms, 20 k-points, further k-points of its own for the field's response): 4.5 min on 32 vCPUs (Intel Xeon).", "Together these used 2.6 vCPU-hours."]}}